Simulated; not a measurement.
{"formula": "Na3NpTi2S6", "space_group": "C2/m", "property": "Bader charges", "method": {"name": "r²SCAN, with Bader's analysis of the density", "program": "our DFT code", "known_error": "In our tests on over 100 crystals, our DFT code's and VASP's mean charges of an element differed by 0.01 e in the median, and by about 0.3 e at most, in perchlorates, where our DFT code's match a calculation with all the electrons."}, "notes": ["A Bader charge is not an oxidation state: in a salt it's usually smaller, and in an alloy it also counts how the atoms share the space.", "Our own script averages the atoms' charges, and gives any maximum of the density on a bond between two like atoms of a non-metal or metalloid to those atoms.", "Electrons between the atoms, as in an electride, count as an atom's unless the density has a maximum there.", "The values leave out spin–orbit coupling.", "The remaining notes are on the crystal's structure and ground state.", "A partly filled 5f shell has several states in r²SCAN, and a calculation can end in one that is up to 0.1 eV per atom above the lowest, with another gap and another ranking of the magnetic orders.", "The ground state's moments on neptunium are the spins alone, without the orbital moments that spin–orbit coupling brings. The real moments on neptunium, and their order, may be quite different, or they may vanish.", "r²SCAN puts the filled 5f levels of neptunium too high and the empty ones too low, which can close a gap, and then makes its magnetic order unreliable.", "Without a U, r²SCAN can turn an insulating sulfide or selenide with moments into a metal, as r²SCAN did GaV₄S₈ in our tests, though most such metals had no gap in HSE06 either.", "r²SCAN can give a metal moments that are too large, or that the real one lacks, and can choose the wrong order."], "caution": "The crystal's structure or ground state is in some doubt; see the notes after the results.", "structure": {"cell": {"a": 6.504, "b": 11.298, "c": 6.957, "beta": 108.37}, "sites": [["Na", "2a", 0, 0, 0], ["Na", "4g", 0, 0.3379, 0], ["Np", "2d", 0, 0.5, 0.5], ["Ti", "4h", 0, 0.1684, 0.5], ["S", "4i", 0.215, 0, 0.7168], ["S", "8j", 0.2521, 0.3216, 0.7177]], "relaxed_in": "r²SCAN", "starting_structure": "a calculated one from the Alexandria database"}, "values": {"mean_charges_e": {"Na": 0.86, "Np": 1.89, "Ti": 1.7, "S": -1.31}, "mean_basin_volumes_Å3": {"Na": 9.1, "Np": 19.7, "Ti": 10.2, "S": 29.2}}, "ground_state": {"method": "r²SCAN", "program": "our DFT code", "energy_above_hull_meV_per_atom": 32, "magnetic_order": "ferromagnetic", "kind_of_order_is_decided_in_this_method": false}, "notes_on_the_results": {"notes": ["The remaining notes are on the crystal's structure and ground state.", "The magnetic order is undecided, since the lowest states are too close to rank with confidence."]}, "run_times": {"this_property": ["Our DFT code, r²SCAN single point with Bader charges (12 atoms, 450 k-points, spin-polarised): 86 s on 16 vCPUs (Intel Xeon)."]}}